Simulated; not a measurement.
{"formula": "AgF", "space_group": "Fm-3m", "property": "relaxed structure and ground state", "method": {"name": "MS2", "program": "VASP 6.6.1", "in_general": "The crystal is relaxed with density functional theory in VASP, a plane-wave PAW code, using MS2, a meta-GGA functional, with spin. DFT starts from a learned potential's guess (PET-MAD or PET-OMat) where that lies near the starting structure, and from the starting structure too where the guess goes far. A few collinear magnetic orders are tried wherever a moment survives, and the relaxation keeps the starting symmetry unless such an order lowers it. All this is at 0 K, for perfectly ordered crystals, without zero-point energy, spin–orbit coupling, a Hubbard U or long-range dispersion forces. VASP gives the energies, forces and stresses, and our own optimiser moves the atoms and the cell, with the stress corrected for the finite cutoff. In our tests, runs on one structure settled in states up to 0.17 eV per atom apart, and volumes were up to 8% too small."}, "values": {"volume_Å3_per_atom": 14.86, "density_g_per_cm3": 7.09, "formation_energy_eV_per_atom": -0.808, "band_gap_eV": 0.0, "magnetic_order": "none"}, "structure": {"cell": {"a": 4.917}, "sites": [["Ag", "4a", 0, 0, 0], ["F", "4b", 0.5, 0.5, 0.5]], "relaxed_in": "MS2", "starting_structure": "a measured one from the Crystallography Open Database", "before_relaxation": {"space_group": "Fm-3m", "cell": {"a": 4.92}, "sites": [["Ag", "4a", 0, 0, 0], ["F", "4b", 0.5, 0.5, 0.5]]}}, "measured": ["Measured at an unlisted temperature: a = 4.920 Å (Wyckoff, Crystal Structures, volume 1, 1963; COD 9008598). The relaxed volume is 0.2% smaller."], "notes_on_the_results": {"notes": ["Relaxed AgF: space group Fm-3m, 2 atoms in the primitive cell, 14.86 Å³ per atom, 7.09 g/cm³", "Neighbours: Ag has 6 F at 2.46 Å [AgF₆ octahedron]. F has 6 Ag at 2.46 Å. The shortest Ag–Ag distance is 3.48 Å.", "Formation energy: −0.808 eV per atom, from fcc Ag (space group Fm-3m) and F₂ molecules.", "Magnetism: no moments. No lower state came from starting with parallel or opposed spins.", "Band gap (MS2): none, as the valence and conduction bands overlap, by at least 0.42 eV. The density of states at the Fermi level, averaged over about 0.1 eV, is 0.20 per eV per atom."]}, "run_times": {"this_calculation": ["VASP, MS2 single point, 6 runs (light settings): from 16 s (2 atoms, 8×8×8 k-mesh) to 59 s (2 atoms, 432 k-points, spin-polarised) on 4 vCPUs (AMD EPYC), summing to 3.6 min.", "The learned potential PET-OMat, finite-difference Hessian to precondition DFT's relaxation, 2 runs (2 atoms): 10 to 15 s each on 4 vCPUs (AMD EPYC).", "VASP, MS2 relaxation, 2 runs (2 atoms, 3 steps): 85 s (12×12×12 k-mesh) and 97 s (15×15×15 k-mesh) on 4 vCPUs (AMD EPYC).", "VASP, MS2 single point with band energies (2 atoms, 11×11×11 k-mesh, bands at 543 k-points): 2.7 min on 4 vCPUs (AMD EPYC).", "Together these used 39 vCPU-minutes."]}}